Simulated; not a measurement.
{"formula": "Tb2OSeF2", "space_group": "P6_3/m", "property": "dielectric response", "method": {"name": "r²SCAN perturbation theory, at 0 K", "program": "our DFT code", "known_error": "In our tests against measurements, in r²SCAN, electronic permittivities of main-group and closed-shell compounds were typically 4% too high (65 crystals), and static ones under 20 were 4% off (85, mostly measured at room temperature); in oxides with 4f in the core, three electronic ones were within 7% and four static ones under 30 were 1 to 22% off."}, "notes": ["The indices and the reflectance, at normal incidence, hold well below the gap and above the vibrations, and the polarisability is by Clausius and Mossotti's relation. A single permittivity is a mean over directions, and the single index and the reflectance follow from the mean electronic permittivity. The principal indices are listed lowest first, and the birefringence is their spread.", "Tensors have x along a and y in the plane of a and b, and a Born tensor is that of the atom at its site's listed position, with a row for each direction of the field. An element's sites are numbered in the structure's order.", "The listed frequencies are harmonic, at Γ and transverse, with each degenerate set given once. Stability away from Γ wasn't calculated.", "The remaining notes are on the crystal's structure and ground state.", "Tb is calculated as trivalent, with its 4f electrons held in the core, so their moment and levels are left out. Its PAW file is pslibrary's, regenerated with an added f projector that was set by agreement with VASP.", "Tb's filled 4f level can really lie above the anions' bands, and narrow the gap greatly.", "The gap in r²SCAN is usually too narrow, unless a real 4f level lies inside it."], "caution": "Some of these results are doubtful; see the notes after them.", "structure": {"cell": {"a": 13.37, "c": 3.74}, "sites": [["Tb", "6h", 0.0553, 0.2887, 0.25], ["Tb", "6h", 0.1171, 0.603, 0.25], ["O", "6h", 0.4267, 0.0144, 0.25], ["Se", "6h", 0.487, 0.2811, 0.25], ["F", "6h", 0.0664, 0.7521, 0.25], ["F", "6h", 0.2076, 0.1062, 0.25]], "relaxed_in": "r²SCAN", "starting_structure": "a calculated one from the Materials Project"}, "values": {"static_permittivity": 13.4, "electronic_permittivity": 4.43, "ionic_permittivity": 8.97, "refractive_index": 2.11, "principal_refractive_indices": [2.045, 2.045, 2.221], "birefringence": 0.176, "reflectance_below_the_gap": 0.127, "electronic_polarisability_Å3_per_formula_unit": 12.3, "static_permittivity_tensor": [[12.5, 0, 0], [0, 12.5, 0], [0, 0, 15.3]], "electronic_permittivity_tensor": [[4.18, 0, 0], [0, 4.18, 0], [0, 0, 4.93]], "born_charges_e": [{"site": "Tb1", "mean": 3.97, "tensor": [[4.54, 0.45, 0], [0.46, 3.5, 0], [0, 0, 3.87]]}, {"site": "Tb2", "mean": 3.8, "tensor": [[3.54, 0.57, 0], [0.68, 3.4, 0], [0, 0, 4.45]]}, {"site": "O", "mean": -2.7, "tensor": [[-1.97, -0.14, 0], [-0.35, -3.36, 0], [0, 0, -2.77]]}, {"site": "Se", "mean": -2.03, "tensor": [[-1.65, 0.29, 0], [0.32, -1.75, 0], [0, 0, -2.7]]}, {"site": "F1", "mean": -1.58, "tensor": [[-1.73, -0.52, 0], [-0.54, -1.44, 0], [0, 0, -1.56]]}, {"site": "F2", "mean": -1.46, "tensor": [[-1.1, 0.28, 0], [0.35, -1.98, 0], [0, 0, -1.3]]}], "infrared_active_frequencies_cm-1": [75, 89, 119, 133, 137, 161, 164, 230, 247, 264, 318, 338, 369, 416, 450, 489], "permittivity_that_each_adds": [0.02, 0.01, 0.38, 1.85, 1.16, 0.57, 0.67, 0.96, 1.82, 0.02, 0.18, 0.37, 0.03, 0.26, 0.58, 0.1], "other_optical_frequencies_cm-1": [58, 62, 71, 72, 75, 90, 101, 104, 104, 108, 108, 110, 118, 122, 125, 128, 132, 136, 148, 160, 161, 167, 171, 179, 180, 181, 192, 205, 223, 233, 239, 243, 243, 244, 272, 307, 308, 329, 335, 344, 348, 352, 353, 387, 396, 414, 418, 427, 450, 452, 453, 502, 507, 546], "highest_polar_longitudinal_frequency_cm-1": 534}, "ground_state": {"method": "r²SCAN", "program": "our DFT code", "energy_above_hull_meV_per_atom": 0, "magnetic_order_without_4f_moments": "none"}, "notes_on_the_results": {"notes": ["The k-mesh may be coarse for the vibrations. It wasn't refined further, since a small error in their forces would change the static permittivity by under 4%.", "Of the 8.97 that the ions add to the mean permittivity, 1.85 comes from the vibration at 133 cm⁻¹ (kinetic energy 76% Se and 24% Tb), 1.82 from that at 247 cm⁻¹ (81% F and 12% Tb) and 1.16 from that at 137 cm⁻¹ (61% Se and 33% Tb). The lowest vibration that adds 0.1 or more is at 119 cm⁻¹ (71% Tb and 24% Se), and adds 0.38. The polar vibrations' mean frequency, weighted by what each adds and taken over inverse squares, is 174 cm⁻¹.", "The lowest optical vibration's kinetic energy is 84% Tb, and the highest one's 85% O.", "The structure's symmetry forbids piezoelectricity."]}, "run_times": {"this_property": ["Our DFT code, r²SCAN DFPT Γ-point phonons, permittivity and Born charges with their ground state (36 atoms, 24 k-points, 160-point k-mesh for the field's response in a reduced basis): 5.3 min on one H100 GPU."]}}